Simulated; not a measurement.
{"formula": "Y2AlF9", "space_group": "P-3m1", "property": "refractive index and optical absorption", "method": {"name": "r²SCAN by independent particles, moved to HSE06's gap, without excitons, local fields, phonons or spin–orbit coupling", "program": "dft", "known_error": "In our tests on 54 crystals with direct gaps over 1.2 eV, it missed the refractive index measured below the gap by 3% on average, while Abbe numbers were about a quarter too high, and absorption near the edge was often only half the measured."}, "notes": ["The onsets rest on HSE06's gap, which is too narrow in such halides, and leave out excitons, which lower a real edge and so take back part of that error. In our tests on five, that gap lay from 1.5 eV under the measured edge of absorption to 0.3 above it.", "The remaining notes are on the crystal's structure and ground state.", "The gap of a halide in r²SCAN is typically 25 to 35% too narrow, by our tests."], "structure": {"cell": {"a": 5.77, "c": 7.152}, "sites": [["Y", "2d", "1/3", "2/3", 0.309], ["Al", "1a", 0, 0, 0], ["F", "3f", 0.5, 0, 0.5], ["F", "6i", 0.1487, 0.8513, 0.1445]], "relaxed_in": "r²SCAN", "starting_structure": "a calculated one, made by putting other elements into a structure from the Materials Project or the Crystallography Open Database and relaxing it with the learned potential PET-OMat"}, "values": {"refractive_index_at_long_wavelengths": 1.36, "electronic_permittivity": 1.86, "refractive_index_at_589_nm": 1.37, "birefringence_at_long_wavelengths": 0.005, "birefringence_at_589_nm": 0.005, "abbe_number": 100, "onset_of_direct_absorption_at_1_per_μm_eV": 10.02, "onset_above_band_gap_eV": 0.65, "onset_of_direct_absorption_at_10_per_μm_eV": 10.4, "direct_absorption_at_589_nm_per_μm": 0, "efficiency_of_an_ideal_solar_cell_0.5_μm_thick_by_direct_absorption_percent": 0.0}, "ground_state": {"method": "r²SCAN", "program": "dft", "energy_above_hull_meV_per_atom": 73, "magnetic_order": "none"}, "notes_on_the_results": {"notes": ["Every transition is moved up by 1.37 eV, which makes the least direct gap 9.48 eV, as in HSE06. The band gap in HSE06 is 9.37 eV, and without phonons nothing is absorbed between the two.", "The transition across r²SCAN's least direct gap, at Γ, is forbidden or nearly so: its Kane energy 2|p|²/m is under 0.01 eV. The first transition at that point whose mean Kane energy is 1 eV or more lies 0.55 eV higher.", "Direct absorption that is under 1 per μm, but can still matter in a thick piece, begins at the least direct gap of 9.48 eV.", "Up to 16 eV, the mean ε₂, smoothed, has 5 peaks, of which the lowest in energy and the most prominent are 2.4 at 11.0 eV, 1.6 at 13.8 eV, 2.5 at 14.4 eV and 1.2 at 15.7 eV.", "The remaining notes are on the crystal's structure and ground state.", "The crystal's relaxation began in space group P321 with 12 atoms in the primitive cell, and ended within 0.03 Å of the higher symmetry of space group P-3m1."]}, "run_times": {"this_property": ["HSE06 single point with band energies (12 atoms, 36 k-points, bands at 3 k-points): 12 s on 16 vCPUs (AMD EPYC).", "r²SCAN single point with independent-particle optics, 2 runs (12 atoms, 100 k-points): 12 s (1 k-point for the optics, 44 empty bands) and 5.4 min (62 empty bands) on 4 vCPUs (AMD EPYC).", "Together these used 26 vCPU-minutes."]}}